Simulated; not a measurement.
{"material": "amorphous Si₃₇Sr₃₇Al₂₆ oxide", "nominal_atomic_percent": {"Al": 10.4, "O": 60.0, "Si": 14.8, "Sr": 14.8}, "how_its_cells_were_made": "The learned potential PET-MAD-S 1.6 cooled 6 melts of about 101 atoms (starting temperature 3900 to 4200 K) at 86 to 92 K/ps, with its pressure corrected to DFT's, to 45% of their starting temperature, and then to 300 K in a few ps. VASP, in r²SCAN+rVV10 without spin, then relaxed each glass's atoms and volume at 0 K. Springs kept the hot anions from pairing. So fast a quench leaves more disorder than a real glass has, and the composition may really crystallise or unmix.", "cell": "Number 5 of 6. One cell's values scatter about the glass's.", "atoms_in_the_cell": {"Al": 10, "O": 60, "Si": 15, "Sr": 15}, "structure": {"method": "A learned potential's quench, last relaxed in r²SCAN+rVV10 by our DFT code.", "cubic_cell_side_angstrom": 11.326, "positions_angstrom": {"Al": [[0.17, 6.56, 0.65], [6.61, 4.1, 0.73], [5.8, 8.0, 6.65], [1.55, 8.87, 5.77], [0.08, 10.65, 9.65], [2.48, 2.51, 3.63], [0.8, 6.0, 6.17], [8.43, 8.97, 3.31], [9.06, 1.24, 8.05], [2.23, 2.89, 6.51]], "O": [[5.88, 5.56, 1.47], [10.69, 3.69, 2.22], [5.25, 6.04, 9.74], [1.63, 9.82, 4.36], [0.68, 9.18, 9.03], [1.66, 4.06, 3.64], [2.29, 1.75, 2.09], [0.21, 8.15, 1.35], [2.31, 5.15, 9.17], [6.01, 10.61, 0.78], [4.5, 10.58, 8.67], [10.47, 10.22, 11.11], [9.89, 5.76, 0.79], [7.47, 8.59, 9.91], [8.96, 0.7, 1.98], [6.43, 3.4, 5.15], [9.83, 3.27, 11.16], [9.66, 8.04, 8.48], [0.66, 6.83, 7.86], [1.97, 1.79, 5.16], [8.76, 4.83, 4.46], [3.28, 2.2, 10.04], [4.26, 2.44, 3.93], [2.62, 9.84, 6.82], [0.71, 6.85, 10.42], [5.42, 1.08, 5.93], [8.97, 1.45, 6.31], [5.14, 9.59, 6.12], [10.38, 6.17, 5.92], [5.87, 6.41, 6.11], [10.88, 4.92, 9.19], [9.56, 2.85, 8.6], [7.54, 0.67, 8.67], [5.42, 2.95, 0.43], [11.27, 9.01, 6.53], [6.3, 4.06, 8.31], [3.62, 6.95, 0.69], [0.65, 2.73, 10.07], [4.45, 6.86, 3.24], [1.23, 5.42, 1.45], [1.52, 4.48, 6.52], [7.41, 4.82, 10.67], [7.71, 6.29, 8.6], [9.03, 8.95, 1.6], [8.09, 3.93, 1.74], [1.4, 0.35, 10.19], [4.42, 8.06, 7.87], [11.08, 10.52, 2.26], [1.76, 1.82, 7.84], [8.77, 7.37, 3.93], [5.84, 8.1, 1.3], [4.18, 9.93, 2.5], [6.76, 9.5, 3.25], [11.05, 5.96, 3.47], [4.02, 3.2, 6.49], [10.36, 0.16, 8.54], [9.19, 10.31, 4.14], [1.85, 7.18, 5.43], [7.37, 8.57, 7.24], [10.67, 1.2, 3.87]], "Si": [[9.71, 6.12, 4.44], [11.17, 8.33, 7.99], [1.85, 1.75, 9.46], [0.9, 5.86, 9.2], [8.05, 7.92, 8.56], [9.92, 0.03, 3.1], [5.08, 2.55, 5.35], [10.56, 9.42, 1.19], [6.58, 5.26, 9.33], [0.55, 4.74, 2.76], [4.84, 6.82, 1.71], [5.69, 9.63, 2.03], [9.55, 4.21, 1.12], [10.56, 3.43, 9.69], [4.08, 9.64, 7.45]], "Sr": [[4.77, 8.47, 10.26], [5.29, 1.7, 8.49], [8.28, 4.31, 6.89], [0.1, 0.33, 5.99], [4.15, 1.0, 0.82], [8.55, 2.5, 3.93], [7.88, 7.06, 0.39], [7.32, 10.91, 6.2], [3.63, 11.08, 4.6], [0.21, 1.45, 1.09], [3.46, 4.56, 11.17], [2.3, 8.02, 2.92], [4.0, 5.53, 7.41], [8.02, 10.98, 10.89], [6.38, 5.56, 4.05]]}}, "density": {"method": "The volume that VASP's r²SCAN+rVV10 gave after the learned potential's quench.", "known_error": "It was 4% from the measured density (root mean square) in 45 oxide glasses and dense films.", "g_per_cm3": 3.39}, "thermal_conductivity": {"method": "Calculated by the harmonic theory of Allen and Feldman, in r²SCAN+rVV10 without spin, by our plane-wave PAW DFT code. That relaxed the cell's atoms again at its volume, to 0.003 eV/Å, and found its force constants by perturbation theory, at 500 eV and Γ. They were interpolated to 4×4×4 wavevectors, with the long-ranged forces of the Born charges. A mode's diffusivity sums its couplings to the others by the heat flux, and we gave that sum's delta function a Gaussian's standard deviation of 1.2 meV, which is four spacings of the lower half of the modes. The modes have Bose–Einstein statistics, and the structure is frozen at every temperature. Anharmonicity, the long free paths of sound waves, any electrons' heat and a film's interfaces are left out.", "known_error": "It usually reads low, and it failed its check on films. For about 55 bulk oxide glasses at room temperature, it gave a median 0.8 of the measured value, and 0.65 to 1.1 for eight in ten. About a quarter of those were measured as diffusivities, which we multiplied by our own heat capacities. For 19 oxide and nitride films the median was 0.8 too, but that range was 0.5 to 1.6, and it predicted the changes between one laboratory's films no better than assuming none. In–Zn and In–Ga–Zn oxides read 0.45 to 0.75, and no oxide of Hf or Zr could be checked. Other temperatures are nearly unchecked, and the cold values can be much lower still, as Si₃N₄'s was at 100 K.", "at_300_k_w_per_m_k": 0.632, "along_x_y_and_z_at_300_k_w_per_m_k": [0.592, 0.697, 0.608], "by_temperature_w_per_m_k": {"100 K": 0.369, "150 K": 0.476, "200 K": 0.547, "250 K": 0.596, "300 K": 0.632, "400 K": 0.68, "500 K": 0.709, "600 K": 0.728}}, "dielectric_response": {"method": "Perturbation theory in r²SCAN+rVV10 by our DFT code, on a shifted 2×2×2 mesh, with the ions' part from the harmonic modes at Γ. One soft mode can dominate that part in a cell.", "known_error": "These weren't themselves checked against measurements. In 356 oxide cells both constants were a median 2% above those of a method in VASP, whose static constant erred by about 25% against measured oxides. That one was 1.6 to 1.8 times too high for five of nine films with much La or Zr, and only 0.4 to 0.6 of the four highest measured constants, those of Nb₂O₅, SrTa₂O₆, LaLuO₃ and a bismuth borate.", "electronic_dielectric_constant": 2.64, "static_dielectric_constant": 8.53, "mean_born_charges_e": {"Al": 2.53, "O": -1.77, "Si": 2.99, "Sr": 2.41}}, "run_times": ["r²SCAN+rVV10 relaxation, perturbation theory with a field and Allen–Feldman sums in our DFT code (100 atoms): 481 s on 16 vCPUs (AMD EPYC)."]}